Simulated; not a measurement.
{"formula": "Fe12As5", "space_group": "R32", "property": "optical response and colour of a metal", "method": {"name": "r²SCAN", "program": "dft", "known_error": "In our tests on 21 metals, its reflectance near 633 nm missed the measured one by 4 percentage points in the median, but by 19 to 28 in copper, TiN and AuAl₂, and in an earlier test by 38 in VN."}, "notes": ["The spectrum is that of independent particles, without local fields or spin–orbit coupling. The free electrons' damping isn't calculated, but taken as 0.1 eV. The transitions between bands are smeared by 0.1 eV, and their lifetimes, which would smooth peaks and dips, are left out.", "A reflectance is a flat surface's at normal incidence, and the colour is that of its mirror reflection in daylight. They and ε are means over polarisations. The film is free-standing and has that mean ε, and the sunlight is AM1.5G. The sphere is far smaller than the wavelength, and a value for a range is a mean over photon energy.", "These are the figures of the magnetic order that is given, and can change much with that order. The plasma energy and colour can be far off if the moments are false.", "The lowest plasmon is taken as the first energy at which ε₁ rises through zero with an ε₂ under 2, or under 5 if that zero is sharp. The strongest peak of energy loss can lie far higher. Over 8 eV ε₁ often grazes zero, so the plasmon can be many eV wide, and another zero could have counted. Its energy hasn't been tested against measurement.", "The remaining notes are on the crystal's structure and ground state.", "r²SCAN puts the magnetic metals Cr, Fe and Co too low in energy beside many of their compounds, so one that has been made can seem unstable, most of all where that element is among its competing phases.", "r²SCAN can give a metal moments that are too large, or that the real one lacks, and can choose the wrong order."], "structure": {"cell": {"a": 6.783, "c": 16.659}, "sites": [["Fe", "3a", 0, 0, 0], ["Fe", "6c", 0, 0, 0.3851], ["Fe", "9e", 0.7621, 0, 0.5], ["Fe", "18f", 0.0175, 0.2695, 0.7541], ["As", "6c", 0, 0, 0.1415], ["As", "9d", 0.6549, 0, 0]], "relaxed_in": "r²SCAN", "starting_structure": "a measured one from the Crystallography Open Database"}, "values": {"unscreened_plasma_energy_of_free_electrons_eV": 1.59, "least_unscreened_plasma_energy_over_polarisations_eV": 1.31, "polarisation_of_plasmon_and_onset": "along c", "lowest_plasmon_eV": 19.93, "interband_onset_eV": null, "reflectance_percent": {"450 nm": 50, "550 nm": 53, "633 nm": 56, "650 nm": 57}, "permittivity_at_633_nm": {"ε1": -2.3, "ε2": 20}, "interband_ε2": {"0.5 eV": 79, "0.75 eV": 64, "1 eV": 45, "1.25 eV": 39, "1.5 eV": 31, "2 eV": 20, "3 eV": 14, "5 eV": 9.1}, "plasmonic_quality_−ε1/ε2_at_633_nm": 0.11, "colour_CIELAB": {"L*": 78, "a*": 2, "b*": 3, "C*": 4}, "sunlight_absorbed_by_an_opaque_piece_percent": 41, "daylight_through_a_10_nm_film_percent": 24, "width_of_hyperbolic_range_eV": 0.0, "absorption_of_a_small_sphere_in_water_um2_per_um3": {"400 to 700 nm": 15, "700 to 1350 nm": 4.4}, "mean_interband_ε2_from_800_to_2500_nm": 49}, "ground_state": {"method": "r²SCAN", "program": "dft", "energy_above_hull_meV_per_atom": 72, "magnetic_order": "ferrimagnetic"}, "notes_on_the_results": {"notes": ["The DFT code found the electrons' ground state again for the spectrum, with its own PAW datasets, at the structure that an earlier build had relaxed. The spectrum's ε₁ includes, at each photon energy, the part from the empty bands above those that are summed, and from the atoms' cores where their datasets allow that.", "The free electrons' plasma energy is 1.59 eV (1.3 across c and 2.0 along c). The plasmon is given for light polarised along c, where the crystal conducts best. That polarisation's ε₁ first rises through zero at 3.47 eV, but with an ε₂ of 11 that is too damped to count as a plasmon. The lowest zero that is sharp, or has little loss, is the plasmon at 19.93 eV.", "For light polarised along c, the ε₂ of the transitions between bands is already over 1 at 0.3 eV, the lowest energy that is looked at, so no onset is given. A clear window, in which it stays under 1 just above the plasmon, is looked for only where the plasmon lies under 5 eV.", "The absorption of a small sphere of it in water has no strong, clear peak between 0.5 and 5 eV, but rises to 46 μm² per μm³ by 5 eV. The sphere's plasmon needs ε₁ near −3.5 and a small ε₂.", "From 0.74 eV to 1.32 eV, ε₁ is negative for one polarisation and positive for another, and that is the widest of several such stretches. But to count as hyperbolic it has to be larger in size than ε₂ in both, and no such range is 0.05 eV wide. Within that stretch it comes nearest at 0.88 eV, where ε is 5.3 + 52i across c and −4.7 + 52i along c."]}, "run_times": {"this_property": ["r²SCAN single point with independent-particle optics (17 atoms, 432 k-points, 130 empty bands, k·p interpolation between the k-points, spin-polarised): 4.7 min on 16 vCPUs (Intel Xeon)."]}}